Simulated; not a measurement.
{"material": "amorphous SiO₂/largely crystalline HfO₂ with an oxide layer of Th, at 3.6×10¹⁴ cations/cm²", "family": "thinner and thicker dipole layers between amorphous silica and largely crystalline hafnia", "design": {"dopant": "Th", "codopant": null, "share": 50, "cations": 4}, "added_cations_1e14_per_cm2": {"Th": 3.63}, "method": "Learned potentials made this structure. NEP89 quenched the two films, and PET-MAD relaxed them, and then, with every mass set to 25 u, melted the middle of the stack at 5000 K, held it at 3200 K for 4.5 ps, cooled it to 1400 K in 9 ps and then to 100 K, and relaxed it. r²SCAN at 500 eV (PAW, Γ point, dipole correction) then relaxed it for up to 12 steps, towards 0.12 eV/Å. Atoms tagged 0 stayed where the potentials put them, and those tagged 2 moved as one body. The undoped stacks' and crystalline oxides' values were calculated beforehand in the DFT code, with the same PAW files. A threshold shift is the vacuum step of a blank, which is the same stack with a layer of HfO₂, less this stack's. The blank's layer has as many cations as this one. What HSE06 adds to the blank is taken from a blank with eight. No cell was tested for whether bonds still join the silica to the hafnia.", "check_against_measurements": "At this dose the method failed its check. With La, Al and Y, mean shifts from the blank were 0.165 V off, where predicting no shift gives 0.166, though the three came out in the measured order. From the stack with no layer, which wasn't the check's zero, they were 0.05 V off. The measured values were interpolated or scaled from other doses, and the other elements and quantities are unchecked at this one. No measured shift was compared for Th.", "limits": "There is no silicon channel, gate metal or fixed charge, and the layer was put at the interface by hand. The potentials have no explicit long-range electrostatics. PET-MAD's energies favour large dipoles more than r²SCAN's do, so it probably exaggerates differences between layers. The slab's free faces can set its gap. The melt's height is fixed by an assumed volume for each oxide, which the added thickness mostly repeats.", "note": "This is one small glass. Its step scatters from glass to glass by 0.6 to 1.2 V, depending on the layer, so only the mean of many is a prediction. A state's shares are as the DFT code divides it among the atoms, and another division would give other shares.", "zero_of_the_shifts": "The blank only adds HfO₂ to HfO₂, which should shift nothing, yet its vacuum step lies 0.21 ± 0.05 V from that of the stack with no layer, for an unknown cause. So the zero of these shifts is unsure by about that much, and those from the blank were mostly more negative than the measured ones.", "threshold_shift_of_all_cells_V": {"mean": -0.391, "standard_error": 0.071, "cells": 128, "mean_from_the_stack_with_no_layer": -0.178}, "r2SCAN": {"vacuum_step_hafnia_less_silica_eV": -0.217, "slab_gap_eV": 4.34, "highest_filled_state_shares": {"O": 0.95, "Si": 0.0, "Hf": 0.05, "Th": 0.0}, "lowest_empty_state_shares": {"O": 0.62, "Si": 0.19, "Hf": 0.04, "Th": 0.15}, "threshold_shift_V": -1.031, "largest_force_left_eV_per_angstrom": 0.08, "dopants": {"Th": {"effective_coordination_number": 5.61, "oxygen_bond_angstrom": 2.331, "share_of_its_oxygens_on_Si": 0.61, "share_of_its_oxygens_on_Hf": 0.5}}, "Si_O_Si_bridges": 42, "oxygens_on_one_Si": 12, "O_O_bonds": 0}, "structure_from_the_learned_potentials": {"cell_angstrom": [10.5, 10.5, 28.0], "elements": "O O O O O O O O O O Si O O Si O Si O Si Si Si O O Si O Si Si O O O O O O O O O Si Si Si Si O O O O Si Si Si Si O O O O O O Si O Si Si Si O Si Si O O O Si O O O O O O O Hf O O Hf O O O Hf Hf O Hf O Hf Hf Hf Hf O Hf O O Hf O O O Hf Hf Hf O O O O O O O O O O O O Hf Hf O Hf Hf O O O Hf O O Hf O O O O O Hf O O O O O O Hf O O Hf O O O O Hf O O O O O Th Th O O Th O Th", "tags": "000000101001100110010111001110000001011111110011010100101011101010111111111211222211112211212122112222211112221211221211111121212122122122112222111111111111", "positions_angstrom": [[5.554, 1.892, 6.347], [6.562, 4.452, 5.839], [10.26, 9.547, 7.785], [0.335, 1.472, 8.904], [4.855, 10.169, 7.712], [3.696, 0.195, 5.371], [8.574, 4.582, 11.864], [0.95, 10.071, 5.458], [5.292, 7.106, 14.245], [6.982, 8.707, 7.813], [5.445, 3.518, 6.642], [2.669, 9.517, 17.022], [4.606, 0.814, 11.503], [2.313, 3.588, 6.275], [0.058, 5.784, 8.05], [3.58, 6.942, 9.731], [5.778, 4.606, 16.621], [0.138, 5.9, 6.436], [1.889, 1.726, 8.507], [9.4, 0.703, 15.549], [4.656, 7.613, 8.617], [0.431, 7.052, 10.335], [5.926, 8.594, 14.279], [6.678, 5.672, 10.297], [2.177, 0.62, 5.831], [10.296, 10.442, 9.113], [8.084, 3.648, 9.512], [2.676, 2.293, 12.4], [3.571, 4.66, 13.213], [8.821, 9.131, 5.754], [3.919, 3.954, 6.184], [5.776, 3.847, 8.232], [0.394, 7.495, 6.086], [2.238, 0.575, 7.44], [6.264, 9.827, 5.571], [5.863, 10.3, 11.493], [7.304, 8.705, 6.199], [3.681, 2.078, 11.145], [0.796, 5.735, 9.468], [10.154, 9.79, 15.353], [8.867, 0.123, 9.85], [4.225, 6.113, 10.983], [2.828, 8.21, 10.372], [4.61, 4.876, 11.938], [7.601, 5.665, 6.282], [6.919, 4.729, 9.036], [8.765, 0.627, 11.414], [10.231, 1.64, 16.663], [7.612, 5.646, 7.904], [2.432, 5.882, 9.178], [9.173, 5.46, 5.835], [9.406, 2.193, 11.38], [2.057, 3.175, 7.823], [10.387, 9.056, 6.242], [0.794, 9.718, 10.154], [5.102, 0.3, 6.228], [7.408, 5.777, 11.767], [5.566, 8.991, 8.578], [6.086, 5.192, 12.644], [1.282, 8.359, 10.882], [3.043, 3.085, 13.773], [7.103, 7.134, 5.745], [8.026, 7.156, 12.167], [1.957, 2.213, 5.409], [9.242, 3.644, 10.649], [1.336, 4.87, 5.925], [5.858, 9.452, 10.117], [9.332, 10.05, 12.432], [4.585, 3.464, 11.11], [0.154, 4.388, 10.215], [2.875, 1.758, 9.793], [7.14, 0.807, 11.716], [6.448, 5.572, 15.009], [5.801, 1.791, 16.802], [0.336, 5.785, 13.568], [1.033, 7.505, 21.096], [6.505, 9.368, 17.868], [4.511, 4.702, 18.777], [8.033, 6.14, 22.572], [9.783, 4.84, 22.201], [4.535, 2.256, 21.099], [4.535, 6.137, 22.568], [9.664, 5.893, 18.418], [7.999, 1.634, 18.952], [1.14, 3.282, 17.195], [7.95, 8.515, 16.823], [6.281, 10.089, 22.198], [6.286, 4.844, 22.199], [7.913, 0.341, 16.156], [6.195, 0.724, 18.515], [6.281, 8.616, 20.806], [0.987, 4.769, 18.595], [1.032, 2.254, 21.1], [1.118, 7.328, 18.758], [1.032, 8.945, 22.621], [8.031, 0.887, 22.576], [4.505, 8.603, 17.255], [9.832, 0.813, 18.583], [9.781, 10.091, 22.199], [2.784, 3.366, 20.815], [9.783, 3.366, 20.813], [8.03, 8.946, 22.618], [4.536, 3.696, 22.626], [1.008, 10.097, 18.75], [10.468, 4.612, 16.194], [9.374, 9.531, 17.872], [4.567, 7.277, 18.923], [4.529, 0.887, 22.571], [9.783, 8.616, 20.809], [2.783, 8.618, 20.809], [2.767, 1.993, 17.043], [8.032, 7.504, 21.094], [2.848, 5.921, 18.473], [1.698, 3.433, 14.59], [4.532, 7.505, 21.094], [2.784, 4.84, 22.201], [0.955, 2.123, 18.944], [1.034, 6.136, 22.57], [8.322, 5.904, 14.653], [6.374, 5.804, 18.437], [8.993, 1.694, 14.337], [3.274, 6.97, 16.765], [0.734, 8.661, 17.208], [2.78, 4.514, 16.814], [8.034, 3.697, 22.626], [9.591, 7.232, 16.897], [9.78, 6.088, 20.614], [7.526, 8.564, 14.725], [8.033, 2.254, 21.101], [4.561, 2.049, 18.99], [1.032, 3.694, 22.629], [2.775, 0.838, 20.615], [6.459, 7.001, 16.727], [2.783, 6.089, 20.615], [9.778, 0.838, 20.616], [2.724, 0.56, 18.477], [4.532, 8.945, 22.622], [6.28, 0.839, 20.615], [4.422, 3.262, 17.318], [7.984, 7.224, 18.951], [1.03, 0.886, 22.573], [6.284, 6.089, 20.611], [6.286, 3.367, 20.812], [2.781, 10.092, 22.199], [4.328, 2.517, 14.555], [8.077, 4.739, 18.317], [7.112, 3.57, 14.549], [5.202, 9.502, 15.422], [1.088, 7.729, 15.345], [2.092, 5.95, 14.927], [9.542, 4.055, 14.228], [1.14, 8.359, 12.46], [4.426, 10.055, 18.711], [6.459, 1.516, 14.713], [5.792, 9.422, 12.856], [9.732, 8.062, 13.604]]}, "structure_after_r2SCAN": {"cell_angstrom": [10.5, 10.5, 28.0], "elements": "O O O O O O O O O O Si O O Si O Si O Si Si Si O O Si O Si Si O O O O O O O O O Si Si Si Si O O O O Si Si Si Si O O O O O O Si O Si Si Si O Si Si O O O Si O O O O O O O Hf O O Hf O O O Hf Hf O Hf O Hf Hf Hf Hf O Hf O O Hf O O O Hf Hf Hf O O O O O O O O O O O O Hf Hf O Hf Hf O O O Hf O O Hf O O O O O Hf O O O O O O Hf O O Hf O O O O Hf O O O O O Th Th O O Th O Th", "tags": "000000101001100110010111001110000001011111110011010100101011101010111111111211222211112211212122112222211112221211221211111121212122122122112222111111111111", "positions_angstrom": [[5.554, 1.892, 6.347], [6.562, 4.452, 5.839], [10.26, 9.547, 7.785], [0.335, 1.472, 8.904], [4.855, 10.169, 7.712], [3.696, 0.195, 5.371], [8.472, 4.671, 11.837], [0.95, 10.071, 5.458], [4.92, 7.335, 14.072], [6.982, 8.707, 7.813], [5.445, 3.518, 6.642], [2.327, 9.967, 16.844], [4.57, 1.019, 11.553], [2.313, 3.588, 6.275], [0.058, 5.784, 8.05], [3.528, 7.024, 9.686], [5.54, 4.947, 16.464], [0.138, 5.9, 6.436], [1.889, 1.726, 8.507], [9.096, 1.044, 15.287], [4.656, 7.613, 8.617], [0.409, 7.112, 10.334], [5.632, 8.816, 14.157], [6.585, 5.678, 10.259], [2.177, 0.62, 5.831], [10.296, 10.442, 9.113], [8.088, 3.678, 9.498], [2.548, 2.462, 12.415], [3.308, 4.902, 13.054], [8.821, 9.131, 5.754], [3.919, 3.954, 6.184], [5.776, 3.847, 8.232], [0.394, 7.495, 6.086], [2.238, 0.575, 7.44], [6.264, 9.827, 5.571], [5.784, 10.455, 11.407], [7.304, 8.705, 6.199], [3.57, 2.219, 11.179], [0.77, 5.789, 9.483], [9.843, 10.123, 15.183], [8.84, 0.169, 9.787], [4.173, 6.289, 10.974], [2.775, 8.31, 10.276], [4.479, 5.028, 11.895], [7.601, 5.665, 6.282], [6.919, 4.729, 9.036], [8.711, 0.716, 11.338], [9.899, 2.021, 16.372], [7.612, 5.646, 7.904], [2.4, 5.925, 9.178], [9.173, 5.46, 5.835], [9.389, 2.252, 11.313], [2.057, 3.175, 7.823], [10.387, 9.056, 6.242], [0.729, 9.753, 10.23], [5.102, 0.3, 6.228], [7.304, 5.876, 11.716], [5.566, 8.991, 8.578], [5.949, 5.35, 12.608], [1.273, 8.397, 10.917], [2.711, 3.413, 13.741], [7.103, 7.134, 5.745], [7.906, 7.283, 12.02], [1.957, 2.213, 5.409], [9.209, 3.718, 10.66], [1.336, 4.87, 5.925], [5.781, 9.567, 10.07], [9.253, 10.129, 12.359], [4.469, 3.607, 11.1], [0.124, 4.467, 10.26], [2.834, 1.796, 9.818], [7.085, 0.923, 11.58], [6.245, 5.899, 14.894], [5.476, 2.17, 16.573], [0.173, 6.125, 13.676], [0.669, 8.004, 20.844], [6.122, 9.846, 17.613], [4.126, 5.151, 18.498], [7.669, 6.639, 22.32], [9.419, 5.339, 21.949], [4.172, 2.755, 20.847], [4.172, 6.636, 22.316], [9.352, 6.24, 18.142], [7.638, 2.104, 18.692], [0.838, 3.768, 16.987], [7.61, 8.846, 16.773], [5.917, 10.588, 21.946], [5.922, 5.343, 21.947], [7.588, 0.698, 15.854], [5.829, 1.189, 18.307], [5.918, 9.116, 20.554], [0.734, 5.244, 18.394], [0.668, 2.754, 20.848], [0.771, 7.786, 18.52], [0.668, 9.444, 22.369], [7.667, 1.386, 22.323], [4.167, 9.087, 17.095], [9.464, 1.297, 18.327], [9.417, 10.59, 21.947], [2.42, 3.865, 20.562], [9.42, 3.866, 20.561], [7.666, 9.445, 22.366], [4.173, 4.196, 22.373], [0.64, 10.581, 18.534], [9.73, 4.83, 16.38], [9.007, 9.982, 17.699], [4.201, 7.748, 18.698], [4.166, 1.386, 22.319], [9.419, 9.115, 20.557], [2.419, 9.117, 20.557], [2.408, 2.418, 16.816], [7.669, 8.004, 20.842], [2.523, 6.381, 18.195], [1.304, 3.699, 14.457], [4.168, 8.004, 20.842], [2.42, 5.339, 21.949], [0.585, 2.608, 18.689], [0.67, 6.635, 22.317], [8.11, 6.207, 14.485], [6.002, 6.19, 18.253], [8.721, 1.983, 14.026], [3.046, 7.436, 16.482], [0.381, 9.131, 17.032], [2.439, 5.005, 16.491], [7.67, 4.196, 22.373], [9.296, 7.63, 16.626], [9.416, 6.587, 20.361], [7.205, 8.751, 14.631], [7.669, 2.753, 20.849], [4.209, 2.532, 18.727], [0.669, 4.193, 22.376], [2.412, 1.338, 20.362], [6.124, 7.345, 16.535], [2.419, 6.588, 20.362], [9.415, 1.337, 20.364], [2.366, 1.025, 18.262], [4.169, 9.444, 22.37], [5.916, 1.338, 20.362], [4.068, 3.674, 17.001], [7.635, 7.716, 18.651], [0.666, 1.385, 22.321], [5.921, 6.588, 20.359], [5.922, 3.866, 20.56], [2.418, 10.591, 21.947], [3.996, 3.017, 14.628], [7.696, 5.183, 18.289], [6.937, 3.89, 14.521], [4.825, 9.774, 15.177], [0.858, 8.194, 15.211], [2.184, 6.801, 14.453], [9.364, 4.336, 14.252], [1.255, 8.311, 12.508], [4.069, 10.531, 18.547], [6.182, 1.885, 14.529], [5.635, 9.521, 12.693], [9.464, 8.217, 13.644]]}, "run_times": ["melt and quench of 2 cells with the learned potential PET-MAD, 64 runs (156 atoms): 2,173 to 4,870 s each on 4 vCPUs (AMD EPYC, Intel Xeon).", "r²SCAN relaxation, 128 runs (156 atoms): 116 to 802 s each on 16 vCPUs (AMD EPYC, Intel Xeon).", "HSE06 single point, 4 runs (156 atoms): 356 to 681 s each on 16 vCPUs (AMD EPYC, Intel Xeon)."]}